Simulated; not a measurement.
{"formula": "HfTi4Ta3N8", "space_group": "R-3m", "property": "electric field gradients and quadrupole couplings", "method": {"name": "r²SCAN", "program": "dft", "known_error": "In our tests on 74 crystals, 83 quadrupole couplings of various elements lay typically 10% from the measured ones, and within 25% four times in five, though small ones can be far off."}, "notes": ["The gradients are for atoms at rest. Vzz is the tensor's principal value of largest size. A coupling is the size of eQVzz/h, for the isotope's tabulated quadrupole moment Q (Stone, IAEA, INDC(NDS)-0833, 2021). A site's number counts its element's sites in the structure's order.", "Spin–orbit coupling is left out, which can move the gradients at and beside Hf and Ta. In our tests it moved some heavy elements' by next to nothing, and Bi's in Bi₂Se₃ by over half."], "caution": "Some of these results are doubtful; see the notes after them.", "structure": {"cell": {"a": 6.129, "c": 15.043}, "sites": [["Hf", "3a", 0, 0, 0], ["Ti", "3b", 0, 0, 0.5], ["Ti", "9d", 0.5, 0, 0.5], ["Ta", "9e", 0.5, 0, 0], ["N", "6c", 0, 0, 0.2473], ["N", "18h", 0.1655, 0.8345, 0.5803]], "relaxed_in": "r²SCAN", "starting_structure": "a calculated one from the Alexandria database"}, "values": {"sites": {"Hf": {"Vzz_1e21_V_per_m2": -2.14, "asymmetry": 0.0, "isotope": "177Hf", "quadrupole_coupling_size_MHz": 174, "highest_NQR_line_MHz": 37.3}, "Ti1": {"Vzz_1e21_V_per_m2": 0.61, "asymmetry": 0.0, "isotope": "49Ti", "quadrupole_coupling_size_MHz": 3.62, "highest_NQR_line_MHz": 0.777}, "Ti2": {"Vzz_1e21_V_per_m2": 0.47, "asymmetry": 0.48, "isotope": "49Ti", "quadrupole_coupling_size_MHz": 2.79, "highest_NQR_line_MHz": 0.584}, "Ta": {"Vzz_1e21_V_per_m2": 2.31, "asymmetry": 0.33, "isotope": "181Ta", "quadrupole_coupling_size_MHz": 177, "highest_NQR_line_MHz": 37.5}, "N1": {"Vzz_1e21_V_per_m2": 0.07, "asymmetry": 0.0, "Vzz_axis": "along c", "isotope": "14N", "quadrupole_coupling_size_MHz": 0.034, "highest_NQR_line_MHz": 0.025}, "N2": {"Vzz_1e21_V_per_m2": -0.62, "asymmetry": 0.09, "Vzz_axis": "along its bonds to Hf and Ti", "isotope": "14N", "quadrupole_coupling_size_MHz": 0.306, "highest_NQR_line_MHz": 0.237}}}, "ground_state": {"method": "r²SCAN", "program": "dft", "energy_above_hull_meV_per_atom": 130, "magnetic_order": "none"}, "notes_on_the_results": {"notes": ["At N1, a coarser mesh of k-points changes the gradient by 10%.", "By Löwdin's projections, N1's p orbital along the axis of Vzz holds 1.43 electrons, and the two across it 1.43 each on average; N2's p orbital along the axis of Vzz holds 1.44 electrons, and the two across it 1.42 each on average. These counts move charge from anions to cations, so they compare only between sites with like neighbours, and to about 0.03 electron. In our tests an imbalance of under 0.2 electron followed the gradient poorly.", "At Hf, Ti1, Ti2 and Ta, a coarser mesh of k-points may change the gradient by up to a quarter, or by 0.04 × 10²¹ V/m² where it is small."]}, "run_times": {"this_property": ["r²SCAN single point with electric field gradients (16 atoms, 11×11×11 k-mesh): 14 s on 16 vCPUs (AMD EPYC).", "r²SCAN single point with electric field gradients (16 atoms, 8×8×8 k-mesh): 27 s on 4 vCPUs (Intel Xeon).", "r²SCAN single point (16 atoms, 11×11×11 k-mesh): 17 s on 16 vCPUs (AMD EPYC).", "Together these used 10 vCPU-minutes."]}}